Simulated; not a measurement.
{"formula": "Nb11W5", "space_group": "Pm-3m", "property": "relaxed structure and formation energy", "method": {"name": "r²SCAN", "program": "dft", "known_error": "On alloys and other crystals with few anions or none in our tests, it missed measured formation enthalpies by 0.05 eV per atom and volumes by 1.5% on average. Its competing phases and elements may have used any of our builds. Put on one zero, their energies agreed within 0.13 meV per atom in nine of ten, but about one magnetic run in fifty ended in another state."}, "notes": ["A learned potential took the relaxation's first steps, and DFT finished it. No distortion of lower symmetry was looked for, except any that an order of spins or orbitals brings, so the crystal may be unstable against one.", "The values with spin–orbit coupling rest on a further run, with no atom moved. All the others leave it out.", "The hull is built from a list of measured and predicted phases of these elements, in the same method. Most of those were relaxed by a learned potential and then loosely by DFT, which in a few left the potential's cell as it was.", "In our tests the cohesive energies of 22 transition metals missed by 0.4 eV per atom on average, and a compound carries its elements' errors in proportion.", "The states at the Fermi level are averaged over about 0.1 eV.", "A label such as Nb1 counts that element's sites, in the structure's order.", "The formation energy is relative to bcc Nb and bcc W.", "Our list of phases has no other structure of this formula, so none was compared."], "structure": {"cell": {"a": 6.508}, "sites": [["Nb", "3c", 0, 0.5, 0.5], ["Nb", "8g", 0.2483, 0.2483, 0.2483], ["W", "1a", 0, 0, 0], ["W", "1b", 0.5, 0.5, 0.5], ["W", "3d", 0.5, 0, 0]], "relaxed_in": "r²SCAN", "before_relaxation": {"source": "a calculated one from the Open Quantum Materials Database", "space_group": "Pm-3m", "cell": {"a": 6.535}, "sites": [["Nb", "3c", 0, 0.5, 0.5], ["Nb", "8g", 0.2487, 0.2487, 0.2487], ["W", "1a", 0, 0, 0], ["W", "1b", 0.5, 0.5, 0.5], ["W", "3d", 0.5, 0, 0]]}}, "values": {"formation_energy_eV_per_atom": -0.018, "energy_above_hull_meV_per_atom": 18, "cohesive_energy_eV_per_atom": 6.93, "band_gap_eV": 0.0, "states_at_fermi_level_per_eV_per_atom": 1.0, "unenhanced_sommerfeld_coefficient_mJ_per_K2_per_mol_of_atoms": 2.35, "density_g_per_cm3": 11.7, "volume_Å3_per_atom": 17.22, "magnetic_order": "none", "formation_energy_with_spin_orbit_eV_per_atom": -0.009, "band_gap_with_spin_orbit_eV": 0.0, "states_at_fermi_level_with_spin_orbit_per_eV_per_atom": 1.0, "dimensions_of_bonding": 3, "is_polar": false, "nearest_neighbours_Å": {"Nb–W": 2.8, "Nb–Nb": 2.82}, "neighbours": {"Nb1": "8 Nb at 2.82 Å and 6 W at 3.25 Å", "Nb2": "5 W (1 at 2.80, 3 at 2.81 and 1 at 2.84 Å) and 9 Nb (3 at 2.82, 3 at 3.23 and 3 at 3.28 Å)", "W1": "8 Nb at 2.80 Å and 6 W at 3.25 Å", "W2": "14 Nb (8 at 2.84 and 6 at 3.25 Å)", "W3": "12 Nb (8 at 2.81 and 4 at 3.25 Å) and 2 W at 3.25 Å"}, "lowest_mixture_of_other_formulas": [{"formula": "NbW", "space_group": "Fd-3m", "share_of_atoms": 0.625, "formation_energy_eV_per_atom": -0.058, "structure_is_from": "OQMD"}, {"formula": "Nb", "share_of_atoms": 0.375}], "energy_above_that_mixture_meV_per_atom": 18}, "notes_on_the_results": {"notes": ["The relaxed crystal is itself among the listed phases, one from OQMD.", "No lower state came from starting with parallel or opposed spins."]}, "run_times": {"relaxation_and_ground_state": ["The learned potential PET-MAD, first guess at the structure, which DFT may not use (16 atoms): 12 s on 4 vCPUs (AMD EPYC).", "r²SCAN single point, 17 runs: from 6 s (16 atoms, 128 k-points, light settings) to 3.4 min (32 atoms, 64 k-points, spin-polarised, light settings) on 4 vCPUs, summing to 9.5 min.", "r²SCAN relaxation (16 atoms, 128 k-points, 5 steps): 12 s on 4 vCPUs (AMD EPYC 9R45).", "r²SCAN single point with band energies (16 atoms, 256 k-points, bands at 48 k-points): 9 s on 16 vCPUs (AMD EPYC).", "r²SCAN single point with density of states (16 atoms, 5×5×5 k-mesh, 10×10×10 k-mesh for the density of states): 14 s on 4 vCPUs (AMD EPYC 9R45).", "r²SCAN+SOC single point with density of states (16 atoms, 5×5×5 k-mesh, 10×10×10 k-mesh for the density of states): 2.5 min on 4 vCPUs (Intel Xeon Platinum 8375C).", "Together these used 53 vCPU-minutes."]}}